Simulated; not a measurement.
{"formula": "K3RuCl2F6", "space_group": "P-3m1", "property": "refractive index and optical absorption", "method": {"name": "r²SCAN by independent particles, moved to HSE06's gap, without excitons, local fields, phonons or spin–orbit coupling", "program": "dft", "known_error": "We have no test on magnets, and in our tests on 54 other crystals with direct gaps over 1.2 eV, it missed the refractive index measured below the gap by 3% on average."}, "notes": ["In a magnet one shift for all transitions is crude, and those within an ion's own shell, which colour many such crystals, are missing.", "The onsets share the error of HSE06's gap. In our one test on a magnet of a 4d or 5d metal HSE06's gap was about 2 eV wider than the measured one, and in 44 magnetic insulators of 3d metals it missed by 0.7 eV on average.", "The remaining notes are on the crystal's structure and ground state.", "r²SCAN can choose the wrong magnetic order, or give one to a crystal that really has none."], "caution": "The crystal's structure or ground state is in some doubt; see the notes after the results.", "values": {"refractive_index_at_long_wavelengths": 1.68, "electronic_permittivity": 2.83, "refractive_index_at_589_nm": 2.22, "refractive_index_at_589_nm_by_polarisation": {"across c": 2.44, "along c": 1.73}, "birefringence_at_long_wavelengths": 0.06, "birefringence_at_589_nm": 0.709, "abbe_number": null, "onset_of_direct_absorption_at_1_per_μm_eV": 2.1, "onset_above_band_gap_eV": 0.01, "onset_of_direct_absorption_at_10_per_μm_eV": 2.19, "direct_absorption_at_589_nm_per_μm": 4.3, "efficiency_of_an_ideal_solar_cell_0.5_μm_thick_by_direct_absorption_percent": 14.1}, "structure": {"cell": {"a": 7.902, "c": 4.368}, "sites": [["K", "3e", 0.5, 0, 0], ["Ru", "1b", 0, 0, 0.5], ["Cl", "2d", "1/3", "2/3", 0.479], ["F", "6i", 0.113, 0.887, 0.7411]], "relaxed_in": "r²SCAN", "starting_structure": "a calculated one from the Alexandria database"}, "ground_state": {"method": "r²SCAN", "program": "dft", "energy_above_hull_meV_per_atom": 33, "magnetic_order": "antiferromagnetic"}, "notes_on_the_results": {"notes": ["Every transition is moved up by 0.79 eV, which makes the least direct gap 2.10 eV, as in HSE06. That is also its band gap, to within 0.02 eV.", "The transition across r²SCAN's least direct gap is weak: its Kane energy 2|p|²/m is 0.03 eV, as a mean over polarisations (0.05 across c and 0.00 along c). Several states lie at each end, and the Kane energy is summed over those at one end. The first transition at that point whose mean Kane energy is 1 eV or more lies 2.72 eV higher. But absorption is strong just above that gap, so the transition across the least direct gap doesn't describe the edge.", "The polarisations' onsets lie close together: their spread, from where one reaches 1 per μm to where all do, is 0.07 eV.", "Up to 9 eV, the mean ε₂, smoothed by 0.1 eV, has 7 peaks, of which the lowest in energy and the most prominent are 2.0 at 2.2 eV, 2.9 at 5.3 eV, 2.8 at 7.8 eV and 3.9 at 8.6 eV.", "Light of 589 nm lies above the direct gap, so the index there is the real part of a complex one, which we haven't tested and which can change fast with the wavelength. The mean index doesn't rise from 656 nm to 486, where it is 1.84 and 1.32, so it has no Abbe number.", "Sunlight (AM1.5G) offers 12.6 mA/cm² above the band gap of 2.09 eV, of which a film 500 nm thick on a mirror, with no reflection at its front, absorbs 8.6. With only the radiative loss of a perfect absorber with that gap, a film's efficiency would be 14.1%.", "The remaining notes are on the crystal's structure and ground state.", "The crystal's relaxation began in space group C2/m with 12 atoms in the primitive cell, and ended within 0.03 Å of the higher symmetry of space group P-3m1.", "Without a U, the gap in r²SCAN of a compound with moments on an open d shell can be several times too narrow.", "The ground state leaves out spin–orbit coupling, which is strong on Ru, and can change or remove the moments, and with them the order and any gap."]}, "run_times": {"this_property": ["HSE06 single point with band energies (24 atoms, 16 k-points, bands at 5 k-points, spin-polarised): 93 s on 16 vCPUs (Intel Xeon).", "r²SCAN single point with independent-particle optics (24 atoms, 96 k-points, 48-point k-mesh for the optics, 200 bands, k·p interpolation between the k-points, spin-polarised): 74 s on 16 vCPUs (Intel Xeon).", "r²SCAN single point with independent-particle optics (24 atoms, 96 k-points, 1 k-point for the optics, 44 empty bands, spin-polarised): 61 s on 16 vCPUs (Intel Xeon).", "Together these used 61 vCPU-minutes."]}}